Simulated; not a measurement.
{"formula": "HgCd2S3", "space_group": "Cmc2_1", "property": "band gap under pressure", "method": {"name": "r²SCAN+rVV10, from cells of slightly less and more volume with the shape and atoms relaxed, at 0 K", "program": "dft", "known_error": "In our tests of r²SCAN on nine mostly stiff crystals without moments, the gap's dE/d ln V was on average 1.0 eV from the measured one and its dE/dP 7 meV per GPa, though a soft crystal's error per GPa can be many times that."}, "notes": ["The slopes leave out spin–orbit coupling, which can change them.", "The remaining notes are on the crystal's structure and ground state.", "Without spin–orbit coupling, a narrow gap in r²SCAN+rVV10 of a compound of Sb, Te, Hg or Tl can be too wide as well as too narrow."], "structure": {"cell": {"a": 12.447, "b": 7.189, "c": 6.767}, "sites": [["Hg", "4a", 0, 0.1678, 0], ["Cd", "8b", 0.1669, 0.3331, 0.4997], ["S", "4a", 0, 0.1683, 0.6216], ["S", "8b", 0.1679, 0.3351, 0.125]], "relaxed_in": "r²SCAN+rVV10", "starting_structure": "a calculated one from the Alexandria database"}, "values": {"gap_slope_with_pressure_meV_per_GPa": 31.8, "gap_slope_with_log_volume_eV": -1.99, "least_direct_gap_slope_with_log_volume_eV": -1.99, "hydrostatic_bulk_modulus_GPa": 62.5}, "ground_state": {"method": "r²SCAN+rVV10", "program": "dft", "energy_above_hull_meV_per_atom": 17, "band_gap_eV": 0.99, "band_gap_with_spin_orbit_eV": 0.97, "magnetic_order": "none"}, "notes_on_the_results": {"notes": ["With 2% less and more volume (steps of 0.02 in ln V), and the shape and atoms relaxed, the pressure changes by +1.31 and −1.19 GPa, which is a bulk modulus of 62.5 GPa. Each 1% of volume changes a by 0.35%, b by 0.34% and c by 0.31%.", "The r²SCAN+rVV10 gap changes by +39 meV when squeezed and by −40 meV when stretched, so dE/d ln V is −1.99 eV and dE/dP is 31.8 meV per GPa.", "The gap stays direct, so the least direct gap has nearly the same slope."]}, "run_times": {"this_property": ["r²SCAN+rVV10 relaxation in a fixed cell, 6 runs (12 atoms, 128 k-points): from 12 s (1 step) to 29 s (5 steps) on 16 vCPUs (AMD EPYC), summing to 2.1 min.", "r²SCAN+rVV10 single point with band energies, 3 runs (12 atoms, bands at 39 k-points): from 10 s (36 k-points) to 14 s (96 k-points) on 16 vCPUs (AMD EPYC), summing to 37 s.", "Together these used 43 vCPU-minutes."]}}